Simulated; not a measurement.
{"formula": "TbPO4", "space_group": "I4_1/amd", "property": "relaxed structure and ground state", "method": {"name": "BEEF-vdW", "program": "VASP 6.6.1", "in_general": "The crystal is relaxed with density functional theory in VASP, a plane-wave PAW code, using BEEF-vdW, a nonlocal van der Waals functional that was trained on molecules, solids and surfaces, with spin. DFT starts from a learned potential's guess (PET-MAD or PET-OMat) where that lies near the starting structure, and from the starting structure too where the guess goes far. A few collinear magnetic orders are tried wherever a moment survives, and the relaxation keeps the starting symmetry unless such an order lowers it. All this is at 0 K, for perfectly ordered crystals, without zero-point energy, spin–orbit coupling or a Hubbard U. VASP gives the energies, forces and stresses, and our own optimiser moves the atoms and the cell, with the stress corrected for the finite cutoff.", "caveats": ["Holding 4f in the core can leave false steps in formation energy against La and Lu, which keep it in the valence. We haven't measured them in BEEF-vdW. A frozen 4f shell overstates the lanthanides' contraction. In our r²SCAN tests against measured cells, insulators' volumes were typically 2% too large with Pr or Nd and 1 to 2% too small with Dy to Tm, against 0.5% too large with Y, La or Lu.", "Our PAW files hold the 4f electrons of Tb in the core, as those of a trivalent ion, so its 4f moments and levels are left out unless a method treats that shell by name."]}, "notes": ["Tb is calculated as trivalent, with its 4f electrons held in the core, so their moment and levels are left out.", "Holding 4f in the core can leave false steps in formation energy against La and Lu, which keep it in the valence. We haven't measured them in BEEF-vdW. A frozen 4f shell overstates the lanthanides' contraction. In our r²SCAN tests against measured cells, insulators' volumes were typically 2% too large with Pr or Nd and 1 to 2% too small with Dy to Tm, against 0.5% too large with Y, La or Lu."], "values": {"volume_Å3_per_atom": 12.5, "density_g_per_cm3": 5.62, "formation_energy_eV_per_atom": -3.036, "band_gap_eV": 6.03, "least_direct_gap_eV": 6.03, "magnetic_order_without_4f_moments": "none"}, "structure": {"origin_choice": 2, "cell": {"a": 7.012, "c": 6.098}, "sites": [["Tb", "4a", 0, 0.75, 0.125], ["P", "4b", 0, 0.25, 0.375], ["O", "16h", 0, 0.0769, 0.2164]], "relaxed_in": "BEEF-vdW", "starting_structure": "a measured one from the Crystallography Open Database", "before_relaxation": {"space_group": "I4_1/amd", "origin_choice": 2, "cell": {"a": 6.931, "c": 6.061}, "sites": [["Tb", "4a", 0, 0.75, 0.125], ["P", "4b", 0, 0.25, 0.375], ["O", "16h", 0, 0.0764, 0.2175]]}}, "measured": ["Measured at an unlisted temperature: a = 6.931 Å and c = 6.061 Å (Ni et al., American Mineralogist 80, 21, 1995; COD 9001655). The relaxed volume is 3.0% larger. In the measured cell, the relaxed fractional coordinates put every atom within 0.01 Å of its measured place."], "notes_on_the_results": {"notes": ["Relaxed TbPO₄: space group I4_1/amd, 12 atoms in the primitive cell, 12.50 Å³ per atom, 5.62 g/cm³", "Neighbours: Tb has 8 O (4 at 2.36 and 4 at 2.41 Å) [distorted TbO₈ triangular dodecahedron]. P has 4 O at 1.55 Å. O has 1 P at 1.55 Å and 2 Tb at 2.36 and 2.41 Å. The shortest Tb–Tb distance is 3.82 Å.", "Formation energy: −3.036 eV per atom, from hcp Tb (space group P6_3/mmc), black P (space group Cmce; measured enthalpies start from red P or else from white P, which lies higher) and O₂ molecules.", "Magnetism: no moments survive from a start with parallel spins. Tb's 4f moment is left out, since its 4f electrons are held in the core.", "Band gap (BEEF-vdW): 6.03 eV, direct, at Γ."]}, "run_times": {"this_calculation": ["VASP, BEEF-vdW single point, 2 runs (12 atoms): 36 s (32 k-points, spin-polarised, light settings) and 38 s (5×5×5 k-mesh) on 16 vCPUs (AMD EPYC).", "The learned potential PET-OMat, finite-difference Hessian to precondition DFT's relaxation (12 atoms): 9 s on 4 vCPUs (Intel Xeon).", "VASP, BEEF-vdW relaxation (12 atoms, 32 k-points, 3 steps): 72 s on 16 vCPUs (Intel Xeon).", "VASP, BEEF-vdW single point with band energies (12 atoms, 4×4×4 k-mesh, bands at 87 k-points): 65 s on 16 vCPUs (AMD EPYC).", "Together these used 57 vCPU-minutes."]}}